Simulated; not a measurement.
{"formula": "PbS", "space_group": "Fm-3m", "property": "a dopant's or impurity's charge states, levels and formation energy", "of": {"defect": "Rh on Pb's site"}, "series": ["Guests on Pb's site in PbS (Fm-3m)", "Rh on Pb's site in different crystals"], "results": {"r²SCAN+rVV10": {"method": {"name": "r²SCAN+rVV10 supercell at one k-point, searched from several starting structures in PBEsol, corrected for its size, and set against HSE06's band edges, with the energies of the states that are stable or nearly so from a larger supercell of 128 atoms at four k-points", "program": "VASP 6.6.1 for the supercells and the alignment of the band edges, and our DFT code for the host's permittivities, gap in HSE06 and competing phases, with our own scripts for the search, the relaxations and the size correction", "known_error": "As it's run here, against 33 measured levels of 4d and 5d metals on a site (21 in Si or Ge), this method was 0.18 eV off on average, or 14% of the gap (35% at worst), and mostly too high, where guessing mid-gap is 26% off. Any that it didn't find in the gap (5) count as at its edge. That passed our mark. For impurities of all sorts it missed our pass mark in Ge, since it lacked over a fifth of the levels and it often mistook the change from one guest to another: 29 levels were 24% of the gap off on average, and mostly too high. The tests of the method as it's run here weren't blind: the calculation, and our rules for which values count, were refined after results on those cases had been seen, though nothing was fitted to them. Formation energies were checked only for 8 interstitial 3d metals in Si, and were 0.43 eV (16%) from measured ones on average, and mostly too low.", "formation_energies": "They are VASP's, all raised by 0.01 eV, which is our DFT code's difference from it on single points at a charge of +1, each with its own elements. That is because VASP's PAW files here are lighter."}, "values": {"host_band_gap_in_HSE06_eV": 0.8, "stable_charges": [1, 0, -2, -3], "transition_levels": [{"charges": "+1/0", "above_valence_band_eV": 0.61, "below_conduction_band_eV": 0.2}, {"charges": "0/-2", "above_valence_band_eV": 0.71, "below_conduction_band_eV": 0.09}, {"charges": "-2/-3", "above_valence_band_eV": 0.78, "below_conduction_band_eV": 0.03}], "formation_energy_with_fermi_level_at_valence_band_top_eV": {"+3": 1.95, "+2": 1.7, "+1": 1.4, "0": 2.01, "-1": 2.86, "-2": 3.44, "-3": 4.21}, "formation_energy_with_fermi_level_in_mid_gap_eV": 1.8, "growth_for_these_energies": {"favours_the_defect": "most", "chemical_potentials_from_elements_at_0_K_eV": {"Rh": -0.24, "Pb": -0.41}, "in_equilibrium_with": ["solid Rh₁₇S₁₅ from the Materials Project", "solid Rh₃S₄ from the Materials Project"]}, "unpaired_electrons": {"+1": 0, "0": 1, "-2": 1, "-3": 0}}, "bader_charges": {"method": "Bader's partition of r²SCAN+rVV10's density in our DFT code, on VASP's structures and spins, in units of e. They are usually much smaller than formal charges.", "by_the_cell's_charge": {"+1": {"guest": 0.68, "atom_that_it_replaces": 1.06, "nearest_neighbours": [{"element": "S", "count": 6, "mean_charge": -0.9, "in_the_perfect_crystal": -1.06}]}, "0": {"guest": 0.58, "atom_that_it_replaces": 1.06, "nearest_neighbours": [{"element": "S", "count": 6, "mean_charge": -0.96, "in_the_perfect_crystal": -1.06}]}, "−2": {"guest": 0.04, "atom_that_it_replaces": 1.06, "nearest_neighbours": [{"element": "S", "count": 3, "mean_charge": -0.98, "in_the_perfect_crystal": -1.06}]}, "−3": {"guest": -0.14, "atom_that_it_replaces": 1.06, "nearest_neighbours": [{"element": "Pb", "count": 1, "mean_charge": 0.89, "in_the_perfect_crystal": 1.06}, {"element": "S", "count": 3, "mean_charge": -1.0, "in_the_perfect_crystal": -1.06}]}}}, "second_code": {"method": "Our DFT code repeated the stable states in r²SCAN+rVV10 as single points on VASP's structures and spins, with its own PAW files and its own energies of the elements. It then searched each for a lower electronic state, with the spin free and the atoms held. The structures, the band edges, any change in a larger supercell and any hydrogen-like estimate are taken from the first calculation, so those aren't checked.", "levels_above_valence_band": {"(+1/0)": {"VASP_eV": 0.61, "dft_eV": 0.58, "difference_as_percent_of_the_gap": -3.7}, "(0/−2)": {"VASP_eV": 0.71, "dft_eV": 0.7, "difference_as_percent_of_the_gap": -1.5}, "(−2/−3)": {"VASP_eV": 0.78, "dft_eV": 0.77, "difference_as_percent_of_the_gap": -1.6}}, "formation_energy_from_the_elements_in_mid_gap": {"VASP_eV": 1.96, "dft_eV": 1.97, "difference_as_percent": 0.5}, "search_by_charge": {"+1": "It found no state more than 0.05 eV lower.", "0": "It found no state more than 0.05 eV lower.", "−2": "It found no state more than 0.05 eV lower.", "−3": "It found no state more than 0.05 eV lower."}}, "g0w0": {"method": "Our DFT code ran G₀W₀ from r²SCAN, without spin–orbit coupling, on the host's own cell, with a k-mesh of 4×4×4, and on the defect's closed shells, with the supercell's 54 sites and one k-point. A closed shell's quasiparticle gives the level with the atoms held, and our own code corrects that for the cell's size, taking its charge as a point. VASP's energy of the relaxation that follows is added where an electron leaves, and subtracted where one arrives. A level that takes several electrons at once is the mean of its steps. These levels weren't converged in the cell's size or checked against measurements, and a d or f level can depend strongly on the functional from which G₀W₀ starts.", "host's_gap_eV": 0.97, "levels": {"(+1/0)": {"r²SCAN+rVV10's_level_as_percent_of_HSE06's_gap": 76, "G₀W₀'s_level_above_its_valence_band_eV": 0.76, "as_percent_of_its_gap": 79, "steps": [{"from_charge": 1, "to_charge": 0, "G₀W₀'s_level_with_the_atoms_held_eV": 1.02, "r²SCAN+rVV10's_relaxation_energy_eV": 0.28, "change_in_a_larger_supercell_eV": 0.02}]}, "(−2/−3)": {"r²SCAN+rVV10's_level_as_percent_of_HSE06's_gap": 97, "G₀W₀'s_level_above_its_valence_band_eV": 0.99, "as_percent_of_its_gap": 103, "steps": [{"from_charge": -3, "to_charge": -2, "G₀W₀'s_level_with_the_atoms_held_eV": 0.6, "r²SCAN+rVV10's_relaxation_energy_eV": 0.32, "change_in_a_larger_supercell_eV": 0.08}]}}}}, "HSE06": {"method": {"name": "HSE06 supercell at one k-point, with the atoms relaxed from where r²SCAN+rVV10 left them after a search in PBEsol, and also from where the other hybrid did, and corrected for its size, with r²SCAN+rVV10's changes of energy in a larger supercell of 128 atoms at four k-points", "program": "Our DFT code, after the semilocal runs in VASP 6.6.1, with our own scripts for the search, the relaxations and the size correction", "known_error": "As it's run here, against 33 measured levels of 4d and 5d metals on a site (21 in Si or Ge), this method was 0.12 eV off on average, or 10% of the gap (32% at worst), and mostly too high, where guessing mid-gap is 26% off. Any that it didn't find in the gap (6) count as at its edge. That passed our mark. For impurities of all sorts it missed our pass mark in Ge, since it lacked over a fifth of the levels and it often mistook the change from one guest to another: 30 levels were 24% of the gap off on average, and mostly too high. The tests of the method as it's run here weren't blind: the calculation, and our rules for which values count, were refined after results on those cases had been seen, though nothing was fitted to them."}, "values": {"host_band_gap_eV": 0.8, "stable_charges": [1, 0, -2], "further_charges_may_be_stable": true, "transition_levels": [{"charges": "+1/0", "above_valence_band_eV": 0.48, "below_conduction_band_eV": 0.32}, {"charges": "0/-2", "above_valence_band_eV": 0.74, "below_conduction_band_eV": 0.06}], "capture_of_a_carrier": {"check_of_the_relaxation_energy": {"method": "r²SCAN+rVV10 in VASP, on its own structures, corrected for each cell's size", "in_the_first_supercell_at_one_k_point_eV": 0.75, "in_128_atoms_with_four_k_points_eV": 0.74}, "charge_before": 0, "captures": "hole", "zero_phonon_line_eV": 0.48, "relaxation_energy_eV": null, "mean_phonon_energy_meV": null, "huang_rhys_factor": null, "classical_barrier_to_nonradiative_capture_eV": null, "emission_peak_if_radiative_eV": null, "emission_width_at_300_K_eV": null}}}, "DD-RSH-CAM": {"method": {"name": "DD-RSH-CAM supercell at one k-point, with the atoms relaxed from where r²SCAN+rVV10 left them after a search in PBEsol, and also from where the other hybrid did, and corrected for its size, with r²SCAN+rVV10's changes of energy in a larger supercell of 128 atoms at four k-points", "program": "Our DFT code, after the semilocal runs in VASP 6.6.1, with our own scripts for the search, the relaxations and the size correction", "known_error": "As it's run here, against 31 measured levels of 4d and 5d metals on a site (21 in Si or Ge), this method was 0.17 eV off on average, or 13% of the gap (32% at worst), and mostly too high, where guessing mid-gap is 25% off. Any that it didn't find in the gap (6) count as at its edge. That passed our mark. It gave no value for 2 more. For impurities of all sorts it missed our pass mark in Ge, since it lacked over a fifth of the levels and it often mistook the change from one guest to another: 30 levels were 23% of the gap off on average, and mostly too high. The tests of the method as it's run here weren't blind: the calculation, and our rules for which values count, were refined after results on those cases had been seen, though nothing was fitted to them."}, "values": {"host_band_gap_eV": 0.59, "stable_charges": [1, 0, -1], "transition_levels": [{"charges": "+1/0", "above_valence_band_eV": 0.21, "below_conduction_band_eV": 0.37}, {"charges": "0/-1", "above_valence_band_eV": 0.53, "below_conduction_band_eV": 0.06}], "capture_of_a_carrier": {"charge_before": 1, "captures": "electron", "zero_phonon_line_eV": 0.37, "relaxation_energy_eV": null, "mean_phonon_energy_meV": null, "huang_rhys_factor": null, "classical_barrier_to_nonradiative_capture_eV": null, "emission_peak_if_radiative_eV": null, "emission_width_at_300_K_eV": null}}}}, "formation_energy_from_the_elements_in_mid_gap": {"about": "The guest comes from its element at 0 K, and any atom that it replaces returns to its own, so no compound limits their chemical potentials. The Fermi level is in the middle of HSE06's gap, and each method has its own lowest charge there. The elements have r²SCAN's structures and magnetic orders in each method, but for weak moments and moves worth under 0.05 eV, and any change that r²SCAN found in a larger supercell is added in each. Unless it's noted otherwise, the r²SCAN and rev-vdW-DF2 values are VASP's, shifted by our DFT code's difference from it on single points in r²SCAN. The HSE06 value comes from the same code and supercells as its levels, with no dispersion forces. The rev-vdW-DF2 value comes from single points in VASP on r²SCAN's structures and spins, at each charge within 0.5 eV of the lowest in r²SCAN. HSE06's and rev-vdW-DF2's formation energies haven't been checked against measurements. HSE06's value rests on elemental Rh, and a hybrid is poorly suited to a metal with partly filled d bands.", "r²SCAN+rVV10": {"program": "VASP, shifted towards our DFT code", "charge": 1, "energy_eV": 1.97}, "HSE06": {"program": "our DFT code", "charge": 1, "energy_eV": 1.27, "by_charge_with_fermi_level_at_valence_band_top_eV": {"+1": 0.87, "0": 1.35, "−2": 2.83}}, "rev-vdW-DF2": {"program": "VASP, shifted towards our DFT code", "charge": 1, "energy_eV": 1.92}, "agreement": {"on_the_sign": "they agree", "spread_eV": 0.7, "spread_as_percent_of_the_mean_size": 41}}, "explaining_quantities": {"about": "These are for the first supercell, and the charges that came out stable, except those whose energy is only an estimate. Each functional relaxes from the last one's structure, and stops once it's predicted to gain under 8 meV more (16 in r²SCAN, after its first step), so distances may be a few hundredths of an Å off its own minimum, or still the last one's. One k-point can split bonds that should be equal, by as much as 6% for a soft centre in a narrow gap, and so a splitting of that size doesn't show a real distortion. A guest's move off its site may be false too. Orbitals are Kohn–Sham ones at the supercell's one k-point, which misses the band edges, and count from that functional's own valence-band top with no correction for the cell's charge, so they aren't transition levels. The nearest atoms needn't all be bonded.", "host_band_edges_on_r²SCAN+rVV10's_structure_with_the_mean_potentials_aligned": {"r²SCAN+rVV10": {"valence_band_top_eV": 0.0, "conduction_band_bottom_eV": 0.6}, "HSE06": {"valence_band_top_eV": -0.15, "conduction_band_bottom_eV": 0.66}}, "host_static_permittivity_in_r²SCAN_principal_values": [217.1, 217.1, 217.1], "r²SCAN+rVV10": {"moments_and_shares": "within VASP's atomic spheres", "nearest_atoms_of_the_replaced_atom_Å": {"S": [2.97, 2.97, 2.97, 2.97, 2.97, 2.97]}, "by_charge": {"+1": {"nearest_atoms_Å": {"S": [2.47, 2.47, 2.5, 2.5, 2.5, 2.51]}, "guest_off_its_site_Å": 0.01, "largest_move_of_a_host_atom_Å": 0.51, "the_cell's_moment_μB": 0, "highest_filled_orbital": {"eV": -0.26, "percent_on_the_guest": 17}, "lowest_empty_orbital": {"eV": 0.61, "percent_on_the_guest": 39}}, "0": {"nearest_atoms_Å": {"S": [2.47, 2.47, 2.48, 2.49, 2.85, 2.96]}, "guest_off_its_site_Å": 0.03, "largest_move_of_a_host_atom_Å": 0.5, "the_cell's_moment_μB": 1, "moment_on_the_guest_μB": 0.76, "highest_filled_orbital": {"eV": -0.15, "percent_on_the_guest": 43}, "lowest_empty_orbital": {"eV": 0.86, "percent_on_the_guest": 48}}, "-2": {"nearest_atoms_Å": {"S": [2.33, 2.42, 2.43], "Pb": [2.94, 2.95, 3.18]}, "guest_off_its_site_Å": 1.45, "largest_move_of_a_host_atom_Å": 0.26, "the_cell's_moment_μB": 1, "moment_on_the_guest_μB": 0.7, "highest_filled_orbital": {"eV": 0.08, "percent_on_the_guest": 66}, "lowest_empty_orbital": {"eV": 0.75, "percent_on_the_guest": 58}}, "-3": {"nearest_atoms_Å": {"S": [2.38, 2.38, 2.49], "Pb": [2.81, 2.93, 2.93]}, "guest_off_its_site_Å": 1.51, "largest_move_of_a_host_atom_Å": 0.27, "the_cell's_moment_μB": 0, "highest_filled_orbital": {"eV": 0.26, "percent_on_the_guest": 66}, "lowest_empty_orbital": {"eV": 0.99, "percent_on_the_guest": 14}}}}, "HSE06": {"moments_and_shares": "Hirshfeld's and Voronoi's, in our DFT code", "nearest_atoms_of_the_replaced_atom_Å": {"S": [2.97, 2.97, 2.97, 2.97, 2.97, 2.97]}, "by_charge": {"+1": {"nearest_atoms_Å": {"S": [2.43, 2.43, 2.46, 2.46, 2.46, 2.47]}, "guest_off_its_site_Å": 0.01, "largest_move_of_a_host_atom_Å": 0.55, "the_cell's_moment_μB": 0, "highest_filled_orbital": {"eV": -0.37, "percent_on_the_guest": 5}, "lowest_empty_orbital": {"eV": 0.97, "percent_on_the_guest": 14}}, "0": {"nearest_atoms_Å": {"S": [2.47, 2.47, 2.47, 2.48, 2.9, 3.0]}, "guest_off_its_site_Å": 0.03, "largest_move_of_a_host_atom_Å": 0.51, "the_cell's_moment_μB": 1, "moment_on_the_guest_μB": 0.8, "highest_filled_orbital": {"eV": -0.33, "percent_on_the_guest": 7}, "lowest_empty_orbital": {"eV": 1.2, "percent_on_the_guest": 4}}, "-2": {"nearest_atoms_Å": {"S": [2.32, 2.44, 2.45], "Pb": [2.89, 2.91, 3.16]}, "guest_off_its_site_Å": 1.49, "largest_move_of_a_host_atom_Å": 0.23, "the_cell's_moment_μB": 1, "moment_on_the_guest_μB": 0.73, "highest_filled_orbital": {"eV": -0.14, "percent_on_the_guest": 39}, "lowest_empty_orbital": {"eV": 1.18, "percent_on_the_guest": 8}}}}, "DD-RSH-CAM": {"moments_and_shares": "Hirshfeld's and Voronoi's, in our DFT code", "nearest_atoms_of_the_replaced_atom_Å": {"S": [2.97, 2.97, 2.97, 2.97, 2.97, 2.97]}, "by_charge": {"+1": {"nearest_atoms_Å": {"S": [2.43, 2.43, 2.46, 2.47, 2.47, 2.47]}, "guest_off_its_site_Å": 0.01, "largest_move_of_a_host_atom_Å": 0.55, "the_cell's_moment_μB": 0, "highest_filled_orbital": {"eV": -0.44, "percent_on_the_guest": 3}, "lowest_empty_orbital": {"eV": 0.82, "percent_on_the_guest": 12}}, "0": {"nearest_atoms_Å": {"S": [2.48, 2.48, 2.48, 2.49, 2.93, 3.01]}, "guest_off_its_site_Å": 0.02, "largest_move_of_a_host_atom_Å": 0.49, "the_cell's_moment_μB": 1, "moment_on_the_guest_μB": 0.87, "highest_filled_orbital": {"eV": -0.39, "percent_on_the_guest": 3}, "lowest_empty_orbital": {"eV": 1.01, "percent_on_the_guest": 1}}, "-1": {"nearest_atoms_Å": {"S": [2.53, 2.54, 2.55, 3.4, 3.42, 3.43]}, "guest_off_its_site_Å": 0.64, "largest_move_of_a_host_atom_Å": 0.17, "the_cell's_moment_μB": 2, "moment_on_the_guest_μB": 1.68, "highest_filled_orbital": {"eV": -0.38, "percent_on_the_guest": 6}, "lowest_empty_orbital": {"eV": 1.0, "percent_on_the_guest": 2}}}}}, "structure": {"host": {"relaxed_in": "r²SCAN+rVV10", "relaxed_by": "our DFT code", "cell": {"a": 5.942}, "sites": [["Pb", "4a", 0, 0, 0], ["S", "4b", 0.5, 0.5, 0.5]], "starting_structure": "a measured one from the Crystallography Open Database"}, "defect_in_r²SCAN+rVV10": {"supercell_vectors_Å": [[8.913, 0.0, -8.913], [0.0, 8.913, -8.913], [8.913, 8.913, 0.0]], "the_16_nearest_atoms_from_the_guest_by_charge_Å": {"+1": [["S", 0.01, 2.47, 0.01], ["S", -0.01, -2.47, -0.01], ["S", 0.03, 0.01, 2.5], ["S", -2.5, 0.01, -0.03], ["S", 2.5, 0.01, 0.03], ["S", -0.03, 0.01, -2.51], ["Pb", 0.0, -2.93, -2.92], ["Pb", -2.92, -2.93, 0.0], ["Pb", 2.93, -2.93, 0.01], ["Pb", 0.01, -2.94, 2.94], ["Pb", 2.93, 2.95, 0.01], ["Pb", -0.01, 2.96, -2.92], ["Pb", -2.93, 2.96, -0.01], ["Pb", 0.01, 2.96, 2.93], ["Pb", 2.95, 0.01, -2.94], ["Pb", -2.94, 0.01, 2.95]], "0": [["S", 0.01, 0.03, 2.47], ["S", 2.47, 0.03, 0.0], ["S", -2.48, 0.02, -0.03], ["S", -0.03, 0.02, -2.49], ["S", -0.01, -2.85, -0.02], ["S", -0.01, 2.96, -0.02], ["Pb", -2.89, 0.03, -2.88], ["Pb", -2.88, -2.91, 0.04], ["Pb", 0.04, -2.91, -2.88], ["Pb", -2.87, 2.98, 0.04], ["Pb", 2.96, 0.03, -2.89], ["Pb", 0.04, 2.98, -2.88], ["Pb", 0.04, -2.9, 2.96], ["Pb", -2.9, 0.03, 2.97], ["Pb", 2.97, -2.91, 0.04], ["Pb", 0.05, 2.97, 2.95]], "-2": [["S", 2.0, 0.92, 0.75], ["S", -1.11, -2.04, 0.65], ["S", -1.04, 0.71, -2.09], ["Pb", 1.93, -2.12, 0.65], ["Pb", 1.88, 0.66, -2.18], ["Pb", -0.88, -2.14, -2.18], ["S", 2.04, -2.31, -2.43], ["S", -1.05, 0.8, 3.82], ["S", -1.06, 3.93, 0.7], ["Pb", 1.92, 0.78, 3.66], ["S", -4.11, 0.82, 0.69], ["Pb", 1.96, 3.78, 0.73], ["Pb", -0.96, -2.12, 3.67], ["Pb", -0.95, 3.7, -2.14], ["Pb", -3.93, -2.08, 0.71], ["Pb", -3.92, 0.77, -2.19]], "-3": [["S", 2.02, 0.77, 0.99], ["S", -0.99, 0.77, -2.02], ["S", -0.97, -2.08, 0.97], ["Pb", 1.93, 0.67, -1.93], ["Pb", 1.9, -2.07, 0.81], ["Pb", -0.82, -2.07, -1.9], ["S", 2.17, -2.33, -2.17], ["S", -0.97, 3.88, 0.98], ["S", -0.95, 0.79, 4.04], ["S", -4.04, 0.79, 0.95], ["Pb", 1.95, 3.67, 0.89], ["Pb", -0.88, 3.68, -1.95], ["Pb", -3.85, 0.75, -1.98], ["Pb", 1.98, 0.74, 3.85], ["Pb", -3.87, -2.13, 0.92], ["Pb", -0.91, -2.13, 3.87]]}}}, "notes": {"on all the methods": ["Charges from +3 to −3 were calculated, in a supercell of 54 atoms whose images lie 12.6 Å apart. There, at one mean-value k-point, away from Γ, VASP relaxed 93 defect structures with PBEsol, and then, with r²SCAN+rVV10, the best at each charge that the defect held. A relaxation stops, often at its first step in the second functional, once it is predicted to gain under 4 meV more in the first or 8 meV in the second (16 after its first step), and that gain is counted. One that runs out of steps may have up to 50 meV left. The size correction (after Kumagai and Oba) uses a static permittivity of over 200. Of the structures in PBEsol, 56 began from random distortions, at charges of +2, +1, 0, −1, −2 and −3, and 14 of these came to no usable end. Where PBEsol left other forms near the best there, the lowest few were relaxed in r²SCAN+rVV10 too. Last, ten in PBEsol began from the best structure of a nearby charge. That stage found no clearly lower state that is counted. Since the first supercell's size can decide between close structures, six more of them, at charges of 0, −2 and −3, were relaxed in r²SCAN+rVV10 in a larger one too. No clearly lower state came of that.", "Only the nearest neighbours are listed, so longer bonds may be left out.", "Every value leaves out spin–orbit coupling, which in r²SCAN+rVV10 narrows the host's gap by 0.48 eV (82%).", "The host was relaxed with its symmetry kept. On a coarser k-mesh that both codes took, VASP's gap with the supercell's PAW files differs from our DFT code's in HSE06 by +0.011 eV (+1.4%), and in DD-RSH-CAM by +0.051 eV (+8.7%). The conduction-band bottom is set by our DFT code's gap, so depths below it from VASP's cells would change by as much against VASP's own.", "DD-RSH-CAM's share of exact exchange comes from the electronic permittivity in r²SCAN, and wasn't made self-consistent. Fitted to the screening in the random-phase approximation on r²SCAN's bands, its inverse range is 1.22 Å⁻¹.", "Spin–orbit coupling closes the host's gap in r²SCAN, or nearly does, and may invert its bands, so that gap's change may understate how far the edges move.", "The search can still miss a lower structure. In 91 settled defects of a random sample, twelve further random starting structures at each charge that they held lowered the least energy at some Fermi level by over 0.1 eV in 11, in r²SCAN's first supercell. The median of those falls was 0.4 eV (17% of the gap), and the largest 1.9 eV. Counting unstable charges too, 27 of 424 states fell by over 0.1 eV. This record's values include no such further random structures.", "To scale any error here, 0.1 eV is 12% of this crystal's gap in HSE06. The tests and other runs of ours that the methods' notes cite mostly used earlier builds of the programs."], "on r²SCAN+rVV10": ["Aligned by the mean electrostatic potential, HSE06's valence-band top lies 0.15 eV below r²SCAN+rVV10's, and its conduction-band bottom 0.06 eV above r²SCAN+rVV10's, whose gap is 0.60 eV with the supercell's settings. Unless it is said below, a deep level stays put while those edges move, so its depth changes by that edge's shift.", "With r²SCAN+rVV10, VASP also relaxed the states that are stable or nearly so in a larger supercell, of 128 atoms whose images lie 16.8 Å apart, and corrected them likewise. That changed their energies by +0.05 eV at +2, 0.00 eV at +1, +0.03 eV at 0, +0.17 eV at −1, +0.22 eV at −2 and +0.29 eV at −3. In that cell they and the perfect crystal were last relaxed with four k-points in place of one, which by itself changed their energies by up to 0.03 eV, except that a state with a trapped or a widely spread carrier kept one, and takes that change from a state without it. The results include those changes, while the structures and the relaxation that follows a capture are the first cell's. Any other charge takes the change of the nearest one that was repeated. Counting from the valence-band top, the first cell alone gave (+1/0) at 0.58 eV; (0/−2) at 0.62 eV; (−2/−3) at 0.70 eV.", "The level (0/−2) takes more than one electron at once (negative U), and there the charge −1 lies 0.14 eV higher.", "At a charge of +1, it has 6 S at 2.47 to 2.51 Å, where Pb had 6 S at 2.97 Å. At a charge of 0, with one unpaired electron and 82% of the atoms' spin on one Rh, it has 6 S at 2.47 to 2.96 Å, where Pb had 6 S at 2.97 Å. At a charge of −2, with one unpaired electron and 79% of the atoms' spin on one Rh, it has 3 S at 2.33 to 2.43 Å, where Pb had 6 S at 2.97 Å (of which 3 S are now 4.04 to 4.25 Å away), and lies 1.5 Å off the site. At a charge of −3, it has 3 S at 2.38 to 2.49 Å and 1 Pb at 2.81 Å, where Pb had 6 S at 2.97 Å (of which 3 S are now 4.12 to 4.23 Å away), and lies 1.5 Å off the site.", "At a charge of −2 the defect can capture a hole from the valence-band top, which frees 0.58 eV. The atoms then move, by 5.1 amu^½ Å in mass-weighted distance, and give 0.41 eV to phonons, so the emission peaks at 0.16 eV. Of that relaxation, 0.11 eV is the correction for the cell's size, mostly for the ions' polarisation beyond it. The motion and its forces are only those within the cell. By the forces that set off that motion, the phonons' mean energy is 17 meV, and so the Huang–Rhys factor is 24. That makes the band 0.20 eV wide at half its height in the cold, and 0.35 eV at 300 K. The two states' parabolas cross 0.02 eV up, which is the classical barrier to capture without light. Any error in HSE06's gap passes into these energies. This capture is at the level (−1/−2), 0.58 eV above the valence-band top and 0.23 eV below the conduction-band bottom. That isn't among the levels above, since the state at a charge of −1 misses being stable by 0.14 eV where it comes nearest. In that state, with two unpaired electrons and 81% of the atoms' spin on one Rh, it has 3 S at 2.39 Å, where Pb had 6 S at 2.97 Å (of which 3 S are now 3.89 Å away), and lies 1.2 Å off the site. Stiff modes rule the phonons' mean energy, so the Huang–Rhys factor is a lower bound. This isn't the light of a transition within Rh's own d or f shells, which wasn't calculated. By these energies so much of what the capture frees goes to phonons that it would hardly give light, so its peak and width are only for information. In our tests of an earlier version of this method in GaN, emission peaks were 0.15 to 0.9 eV too low, or 4 to 26% of its gap.", "Where Rh has a partly filled d or f shell, its levels are less sure, since r²SCAN misplaces such a shell. That near the conduction-band bottom, and at so high a charge, (0/−2) and (−2/−3) may not lie in the gap at all, given the error of the correction for the cell's size.", "At a charge of +3 and +2, where it isn't stable, the last carriers may be the band's own, which only so small a cell holds near the defect. The level (−2/−3) lies inside r²SCAN's own conduction band, and would leave the gap if it moved with that edge to HSE06's.", "The chemical potentials rest on energies at 0 K in r²SCAN+rVV10, by our DFT code, of the elements, the host and any competing phases, each relaxed within its symmetry and searched for lower magnetic states in small cells. Those phases were picked from lists of known and predicted crystals by earlier calculations and learned potentials' estimates, so one may have been missed. Unmeasured cells that seem to be only the host with a little of the guest weren't counted."], "on HSE06": ["Our DFT code then relaxed the perfect cell and nine of the defect's structures in HSE06, on the same lattice but without dispersion forces. The perfect cell's atoms hardly moved. The valence-band top is the perfect cell's highest level, moved by HSE06's step from its k-point to the true top, and the gap of 0.8 eV is HSE06's by our DFT code.", "At each structure's end our DFT code searched for a lower electronic state, with the net spin free. The atoms were held in that search, so it can miss a state that is lower only once they have moved. For the states that count it found none more than 0.03 eV lower.", "At a charge of −1 the defect was also relaxed from the structure and spin that it has in DD-RSH-CAM, which gave no clearly lower state that it holds tightly.", "With r²SCAN+rVV10, VASP also relaxed the states that are stable or nearly so in a larger supercell, of 128 atoms whose images lie 16.8 Å apart, and corrected them likewise. That changed their energies by +0.05 eV at +2, 0.00 eV at +1, +0.03 eV at 0, +0.17 eV at −1, +0.22 eV at −2 and +0.29 eV at −3. In that cell they and the perfect crystal were last relaxed with four k-points in place of one, which by itself changed their energies by up to 0.03 eV, except that a state with a trapped or a widely spread carrier kept one, and takes that change from a state without it. HSE06 wasn't run in that cell, and its energies at those charges are given the same changes. Any other charge takes the change of the nearest one that was repeated.", "As the Fermi level rises through the gap, the defect's charge goes from +1 to 0, then −2. (+1/0) lies 0.48 eV above the valence-band top and 0.32 eV below the conduction-band bottom. (0/−2) lies 0.74 eV above the valence-band top and 0.06 eV below the conduction-band bottom. It takes more than one electron at once, but there the charge −1 lies 0.03 eV higher, so near that a negative U isn't shown.", "Counting from the valence-band top, the study from r²SCAN+rVV10's energies, in the same gap, has (+1/0) at 0.61 eV; (0/−2) at 0.71 eV; (−2/−3) at 0.78 eV.", "At a charge of +1, it has 6 S at 2.43 to 2.47 Å, where Pb had 6 S at 2.97 Å. At a charge of 0, with one unpaired electron and 79% of the atoms' spin on one Rh, it has 6 S at 2.47 to 3.00 Å, where Pb had 6 S at 2.97 Å. At a charge of −2, with one unpaired electron and 70% of the atoms' spin on one Rh, it has 3 S at 2.32 to 2.45 Å, where Pb had 6 S at 2.97 Å (of which 3 S are now 4.09 to 4.30 Å away), and lies 1.5 Å off the site.", "In HSE06 some of the charge is in a band at a charge of +3 and +2, so those are left out.", "The defect's own relaxation in HSE06 gained 0.03 eV at +1, 0.02 eV at 0, 0.03 eV at −1, 0.03 eV at −2 and 0.03 eV at −3.", "At a charge of 0 the defect can capture a hole from the valence-band top, which frees 0.48 eV. The atoms then move, by 6.4 amu^½ Å in mass-weighted distance. Any error in HSE06's gap passes into these energies. With the atoms held, the captured hole's level lies near its band as the supercell's own run has that, which needn't be at the edge from which these energies count. So it may be mixed with that band's states, which would weaken the forces, and the relaxation energy, the phonons' energy, the Huang–Rhys factor, the barrier and any emission aren't settled. This isn't the light of a transition within Rh's own d or f shells, which wasn't calculated. This hybrid's light, as it's calculated here, wasn't checked against measurement.", "Where Rh has a partly filled d or f shell, its levels are less sure, since its starting structures and spins come from semilocal functionals, and a hybrid too can misplace such a shell. That near the conduction-band bottom, and at so high a charge, (0/−2) may not lie in the gap at all, given the error of the correction for the cell's size."], "on DD-RSH-CAM": ["Our DFT code then relaxed the perfect cell and nine of the defect's structures in DD-RSH-CAM, on the same lattice but without dispersion forces. The perfect cell's atoms hardly moved. The valence-band top is the perfect cell's highest level, moved by DD-RSH-CAM's step from its k-point to the true top, and the gap of 0.6 eV is DD-RSH-CAM's by our DFT code. DD-RSH-CAM's share of exact exchange falls from 100% at short range to 7% at long range, which is the inverse of the crystal's electronic permittivity, and is half way between at 0.4 Å.", "At each structure's end our DFT code searched for a lower electronic state, with the net spin free. The atoms were held in that search, so it can miss a state that is lower only once they have moved. For the states that count it found none more than 0.03 eV lower.", "At a charge of −1 the defect was also relaxed from the structure and spin that it has in HSE06, which gave no clearly lower state that it holds tightly.", "With r²SCAN+rVV10, VASP also relaxed the states that are stable or nearly so in a larger supercell, of 128 atoms whose images lie 16.8 Å apart, and corrected them likewise. That changed their energies by +0.05 eV at +2, 0.00 eV at +1, +0.03 eV at 0, +0.17 eV at −1, +0.22 eV at −2 and +0.29 eV at −3. In that cell they and the perfect crystal were last relaxed with four k-points in place of one, which by itself changed their energies by up to 0.03 eV, except that a state with a trapped or a widely spread carrier kept one, and takes that change from a state without it. DD-RSH-CAM wasn't run in that cell, and its energies at those charges are given the same changes. Any other charge takes the change of the nearest one that was repeated.", "As the Fermi level rises through the gap, the defect's charge goes from +1 to 0, then −1. (+1/0) lies 0.21 eV above the valence-band top and 0.37 eV below the conduction-band bottom. (0/−1) lies 0.53 eV above the valence-band top and 0.06 eV below the conduction-band bottom.", "Counting from the valence-band top, the study from r²SCAN+rVV10's energies, in HSE06's gap of 0.8 eV, has (+1/0) at 0.61 eV; (0/−2) at 0.71 eV; (−2/−3) at 0.78 eV. That puts (+1/0) 0.20 eV, (0/−2) 0.09 eV and (−2/−3) 0.03 eV below HSE06's conduction-band bottom.", "At a charge of +1, it has 6 S at 2.43 to 2.47 Å, where Pb had 6 S at 2.97 Å. At a charge of 0, with one unpaired electron and 80% of the atoms' spin on one Rh, it has 6 S at 2.48 to 3.01 Å, where Pb had 6 S at 2.97 Å. At a charge of −1, with two unpaired electrons and 84% of the atoms' spin on one Rh, it has 3 S at 2.54 Å, where Pb had 6 S at 2.97 Å (of which 3 S are now 3.40 to 3.43 Å away), and lies 0.6 Å off the site.", "At a charge of −3 it can rearrange, but the best such structure that was found misses being stable by 0.66 eV where it comes nearest: it has 3 S at 2.37 to 2.50 Å and 3 Pb at 2.76 to 2.89 Å, where Pb had 6 S at 2.97 Å (of which 3 S are now 4.18 to 4.29 Å away), and lies 1.6 Å off the site.", "In DD-RSH-CAM some of the charge is in a band at a charge of +3 and +2, so those are left out.", "The defect's own relaxation in DD-RSH-CAM gained 0.03 eV at +1, 0.01 eV at 0, 0.14 eV at −1, 0.03 eV at −2 and 0.02 eV at −3.", "At a charge of +1 the defect can capture an electron from the conduction-band bottom, which frees 0.37 eV. The atoms then move, by 6.2 amu^½ Å in mass-weighted distance. Any error in DD-RSH-CAM's gap passes into these energies. With the atoms held, the captured electron's level lies near its band as the supercell's own run has that, which needn't be at the edge from which these energies count. So it may be mixed with that band's states, which would weaken the forces, and the relaxation energy, the phonons' energy, the Huang–Rhys factor, the barrier and any emission aren't settled. This isn't the light of a transition within Rh's own d or f shells, which wasn't calculated. This hybrid's light, as it's calculated here, wasn't checked against measurement. This capture's relaxation rests on one k-point in the first supercell, and has no usable check on more. ", "Where Rh has a partly filled d or f shell, its levels are less sure, since its starting structures and spins come from semilocal functionals, and a hybrid too can misplace such a shell.", "The level (0/−1) lies so near the conduction-band bottom that the charge −1 may not be stable."]}, "run_times": ["HSE06 single point, with a search for lower states, in our DFT code, 2 runs (54 atoms): 129 to 403 s each on 8 vCPUs (AMD EPYC, Intel Xeon).", "HSE06 relaxation, with a search for lower states, in our DFT code, 10 runs (54 atoms): 96 to 1,729 s each on 8 vCPUs (AMD EPYC, Intel Xeon).", "HSE06 band edges of the host in our DFT code (2 atoms): 17 s on 16 vCPUs (AMD EPYC).", "DD-RSH-CAM single point, with a search for lower states, in our DFT code, 2 runs (54 atoms): 337 to 423 s each on 8 vCPUs (AMD EPYC, Intel Xeon).", "DD-RSH-CAM relaxation, with a search for lower states, in our DFT code, 11 runs (54 atoms): 187 to 4,398 s each on 8 vCPUs (AMD EPYC, Intel Xeon).", "DD-RSH-CAM band edges of the host in our DFT code (2 atoms): 12 s on 16 vCPUs (Intel Xeon).", "HSE06 single point of a reference in our DFT code, 2 runs (1 atoms): 16 to 21 s each on 8 vCPUs (AMD EPYC).", "r²SCAN+rVV10 single point, with a search for lower states, in our DFT code, 5 runs (54 atoms): 63 to 208 s each on 8 vCPUs (AMD EPYC, Intel Xeon).", "r²SCAN+rVV10 single point of a reference in our DFT code, 2 runs (1 atoms): 3 to 4 s each on 8 vCPUs (AMD EPYC).", "G₀W₀ of the host in our DFT code (2 atoms): 8 s on 16 vCPUs (AMD EPYC).", "G₀W₀ of a doped supercell in our DFT code, 2 runs (54 atoms): 67 to 70 s each on 16 vCPUs (AMD EPYC)."]}